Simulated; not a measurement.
{"formula": "Cs2NaCuF6", "space_group": "Fm-3m", "property": "altermagnetism and spin splitting", "method": {"name": "r²SCAN", "program": "dft", "known_error": "Its classing of a given order agreed with a second analysis for all 137 antiferromagnets in our tests, so it is as sure as the calculated order and structure."}, "notes": ["These values belong to the calculated collinear order, which may well not be the real one, and another order would have others.", "The remaining notes are on the crystal's structure and ground state.", "r²SCAN can choose the wrong magnetic order, or give one to a crystal that really has none."], "caution": "The crystal's structure or ground state is in some doubt; see the notes after the results.", "values": {"is_altermagnet": false, "largest_spin_moment_within_a_sphere_μB": 1.21}, "structure": {"cell": {"a": 8.654}, "sites": [["Cs", "8c", 0.25, 0.25, 0.25], ["Na", "4a", 0, 0, 0], ["Cu", "4b", 0.5, 0.5, 0.5], ["F", "24e", 0.2786, 0, 0]], "relaxed_in": "r²SCAN", "starting_structure": "a calculated one from the Alexandria database"}, "ground_state": {"method": "r²SCAN", "program": "dft", "energy_above_hull_meV_per_atom": 0, "magnetic_order": "antiferromagnetic"}, "notes_on_the_results": {"notes": ["In the calculated order, spins are opposed in 2/3 of the Cu–Cu pairs at 6.12 Å and in none at 8.65 Å. The real crystal's pattern can be another.", "It isn't an altermagnet, since a translation takes one spin's atoms to the other's, which makes the two spins' bands the same at every k-point. None of the orders that were searched is one.", "The remaining notes are on the crystal's structure and ground state.", "Without a U, the gap in r²SCAN of a compound with moments on an open d shell can be several times too narrow."]}}